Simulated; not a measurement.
{"formula": "Sc2Cu2Al", "space_group": "P4/mbm", "property": "optical response and colour of a metal", "method": {"name": "r²SCAN", "program": "dft", "known_error": "In our tests on 21 metals, its reflectance near 633 nm missed the measured one by 4 percentage points in the median, but by 19 to 28 in copper, TiN and AuAl₂, and in an earlier test by 38 in VN."}, "notes": ["The spectrum is that of independent particles, without local fields or spin–orbit coupling. The free electrons' damping isn't calculated, but taken as 0.1 eV. The transitions between bands are smeared by 0.1 eV, and their lifetimes, which would smooth peaks and dips, are left out.", "A reflectance is a flat surface's at normal incidence, and the colour is that of its mirror reflection in daylight. They and ε are means over polarisations. The film is free-standing and has that mean ε, and the sunlight is AM1.5G. The sphere is far smaller than the wavelength, and a value for a range is a mean over photon energy. The dip is the lowest clear local minimum from 390 to 750 nm, and its place is only rough.", "r²SCAN puts the filled d bands of Cu too high, so any transitions from them begin too low, in a true metal by some tenths of an eV.", "The lowest plasmon is taken as the first energy at which ε₁ rises through zero with an ε₂ under 2, or under 5 if that zero is sharp. The strongest peak of energy loss can lie far higher. Over 8 eV ε₁ often grazes zero, so the plasmon can be many eV wide, and another zero could have counted. Its energy hasn't been tested against measurement."], "values": {"unscreened_plasma_energy_of_free_electrons_eV": 4.21, "least_unscreened_plasma_energy_over_polarisations_eV": 3.33, "polarisation_of_plasmon_and_onset": "along c", "lowest_plasmon_eV": 13.81, "interband_onset_eV": null, "reflectance_percent": {"450 nm": 54, "550 nm": 55, "633 nm": 51, "650 nm": 53}, "permittivity_at_633_nm": {"ε1": -2.4, "ε2": 16}, "dip_in_reflectance": {"wavelength_nm": 630, "reflectance_percent": 51}, "interband_ε2": {"0.5 eV": 56, "0.75 eV": 40, "1 eV": 39, "1.25 eV": 24, "1.5 eV": 19, "2 eV": 16, "3 eV": 9.0, "5 eV": 7.9}, "plasmonic_quality_−ε1/ε2_at_633_nm": 0.15, "colour_CIELAB": {"L*": 79, "a*": -3, "b*": 0, "C*": 3}, "sunlight_absorbed_by_an_opaque_piece_percent": 38, "daylight_through_a_10_nm_film_percent": 26, "width_of_hyperbolic_range_eV": 0.0, "absorption_of_a_small_sphere_in_water_um2_per_um3": {"400 to 700 nm": 21, "700 to 1350 nm": 5.1}, "mean_interband_ε2_from_800_to_2500_nm": 34}, "structure": {"cell": {"a": 7.009, "c": 3.452}, "sites": [["Sc", "4g", 0.1711, 0.6711, 0], ["Cu", "4h", 0.3737, 0.8737, 0.5], ["Al", "2b", 0, 0, 0.5]], "relaxed_in": "r²SCAN", "starting_structure": "a calculated one from the Alexandria database"}, "ground_state": {"method": "r²SCAN", "program": "dft", "energy_above_hull_meV_per_atom": 22, "magnetic_order": "none"}, "notes_on_the_results": {"notes": ["The free electrons' plasma energy is 4.21 eV (3.3 across c and 5.6 along c). The plasmon is given for light polarised along c, where the crystal conducts best. That polarisation's ε₁ first rises through zero at 1.97 eV, but with an ε₂ of 8.4 that is too damped to count as a plasmon. The lowest zero that is sharp, or has little loss, is the plasmon at 13.81 eV.", "For light polarised along c, the ε₂ of the transitions between bands is already over 1 at 0.3 eV, the lowest energy that is looked at, so no onset is given. A clear window, in which it stays under 1 just above the plasmon, is looked for only where the plasmon lies under 5 eV.", "At 633 nm, by axis, ε is −3.6 + 20i across c and −0.15 + 8.2i along c. Depending on the polarisation, it reflects 57% across c and 39% along c, a contrast of 18 points.", "Between 0.5 and 5 eV, a small sphere of it in water absorbs with its most prominent peak at 1.85 eV, where its cross-section for each volume is 17 μm² per μm³ and ε is −3.7 + 6.1i for the polarisation that absorbs most. By 5 eV that cross-section has risen further, to 59. The sphere's plasmon needs ε₁ near −3.5 and a small ε₂.", "From 4.42 eV to 5.27 eV, ε₁ is negative for one polarisation and positive for another, and that is the widest of several such stretches. But to count as hyperbolic it has to be larger in size than ε₂ in both, and no such range is 0.05 eV wide. Within that stretch it comes nearest at 4.96 eV, where ε is 0.62 + 7.8i across c and −2.9 + 7.7i along c."]}, "run_times": {"this_property": ["r²SCAN single point with independent-particle optics (10 atoms, 350 k-points, 175-point k-mesh for the optics, 137 bands, k·p interpolation between the k-points): 61 s on 4 vCPUs (AMD EPYC)."]}}